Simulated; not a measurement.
{"compound": "Al2(CH2SiMe3)4(OSiMe3)2", "formula": "C22H62Al2O2Si6", "g_per_mol": 581.2, "ligands_with_charges_guessed_from_their_bond_lengths": {"CH2SiMe3": "C[Si](C)(C)[CH2-], bound by 1 C in the start", "OSiMe3": "C[Si](C)(C)[O-], bound by 1 O to 2 metal atoms in the start"}, "crystal": "This packing is hypothetical. The start is the measured structure of In2(CH2SiMe3)4(OSiMe3)2 (at 153 K, Dembowski et al., 1993, doi:10.1107/S0108270192013337; COD 2001514), with its In replaced by Al. A real crystal of the compound, if there is one, may pack or join in another way, which would probably make it less volatile. As it's used here, it's in P-1 and is made of molecules, with 2 C22H62Al2O2Si6 in a primitive cell.", "method": "Plane-wave PAW DFT in VASP 6.6.1, at 520 eV, without spin–orbit coupling. rev-vdW-DF2 relaxed the crystal, with its cell and in its starting symmetry unless a mode at Γ proved clearly unstable, and the free molecule. r²SCAN-D4, r²SCAN+rVV10 and, in all but the dearest crystals, PBE0-D4 are single points on those structures. The compound is taken to stay this crystal and to evaporate whole: melting, other crystal forms, the loss of a ligand and decomposition weren't calculated, so a value doesn't show that it can be sublimed. Each molecule is in a cube that keeps it over 9 Å from its images, with a dipole correction. The crystal's k-mesh is 2×2×1 for its energies, in a primitive cell of 9.7×11.6×17.0 Å, and repeats over at least 10.5 Å for its relaxation. PBE0's exact exchange is cut off at 7 Å in both phases. No other size of molecule was tried in the vapour. Its vibrations weren't calculated, so it has no vapour pressure, and the crystal's stability is untested.", "known_errors": ["In a check against measurements, rev-vdW-DF2 met our marks for enthalpies and temperatures, but missed our mark for changes between like compounds. They're mostly halides, carbonyls, cyclopentadienyls and β-diketonates, with no amide or alkoxide. Some vibrations, single points and gases' shapes were redone after its first scores.", "On 69 measured crystals the enthalpy's mean error was 13% in rev-vdW-DF2, 13% in r²SCAN-D4, 19% in r²SCAN+rVV10 and 11% in PBE0-D4, with biases of +8%, +3%, +17% and +3%. Part of that is the measurements', as two of one compound differ by 13% on average, in the 39 that have several. In rev-vdW-DF2 the change between 92 like pairs was off by 14 kJ/mol (81% of its mean size), with the right sign in 40 of the 53 changes of 10 kJ/mol or more.", "On 29, the kelvins at which a measured pressure is reached were off by 8%, 12%, 8% and 12%, in that order of methods, and the pressures by a mean 1.0, 1.6, 1.0 and 1.7 powers of ten. For the 16 metal-organics, hypothetical packings included, log10 of the calculated pressure over the measured one averaged +1.2, +1.9, +0.1 and +2.4, and 9 M(acac)3's entropies of sublimation were 12 to 20% too high, which r²SCAN+rVV10's high enthalpies offset.", "Hypothetical packings were off by 24% in 25 enthalpies and 15% in 6 temperatures, in rev-vdW-DF2. The worst temperature, ZrBr4's, was off by -44%.", "A second DFT program, our DFT code, repeated 44 early crystals' static energies on the same structures. It differed by a mean 1.5% in r²SCAN+rVV10, but was always lower in rev-vdW-DF2: by 4 to 7% for compounds with carbon, and by up to 18% for halides.", "In small crystals, 680 eV (six tested) or finer grids (five) moved the static energies by 0.6% at most. Another 3 Å on the least vacuum and the mesh's least repeat (eleven) moved them by up to 0.3%, or 2% in SbI3. A larger cell for the vibrations moved six crystals' entropies by up to 1.6%, and their lowest optical modes by up to 7%, but in 39 whose first cell had forces of over 0.04 eV/Å it moved the entropy by up to 6%, and in 17 of those a low mode by 10 to 58%. ", "For a random 30 early molecules of over 35 atoms, a longer search of the gas's shapes, from another seed, gained at most 0.6 kJ/mol (0.3% of the static energy). "], "spin": {"net_unpaired_electrons": "0", "about": "No other spin of the crystal's own molecule was calculated. The monomer's spin was chosen separately."}, "sublimation": [{"change": "Al2(CH2SiMe3)4(OSiMe3)2, crystal → Al2(CH2SiMe3)4(OSiMe3)2, gas", "static_energy_kJ_per_mol": {"rev-vdW-DF2": 162.5, "r²SCAN-D4": 138.3, "r²SCAN+rVV10": 155.7, "PBE0-D4": 138.5, "range": "24.2 kJ/mol, 16% of their mean size"}, "enthalpy_at_298_K_kJ_per_mol_guessed_as_2RT_less": {"rev-vdW-DF2": 157.5, "r²SCAN-D4": 133.3, "r²SCAN+rVV10": 150.8, "PBE0-D4": 133.6, "range": "24.2 kJ/mol, 17% of their mean size"}}, {"change": "1/2 Al2(CH2SiMe3)4(OSiMe3)2, crystal → AlC11H31OSi3 (the monomer), gas", "static_energy_kJ_per_mol": {"rev-vdW-DF2": 183.5, "r²SCAN-D4": 178.3, "r²SCAN+rVV10": 188.8, "PBE0-D4": 178.9, "range": "10.5 kJ/mol, 6% of their mean size"}, "enthalpy_at_298_K_kJ_per_mol_guessed_as_2RT_less": {"rev-vdW-DF2": 178.5, "r²SCAN-D4": 173.4, "r²SCAN+rVV10": 183.8, "PBE0-D4": 174.0, "range": "10.4 kJ/mol, 6% of their mean size"}}], "parts_of_the_first_static_energy_kJ_per_mol": {"parting_the_rigid_molecules_in_rev-vdW-DF2": 169.9, "their_relaxing_in_the_gas_in_rev-vdW-DF2": -7.4, "the_D4_term_of_r²SCAN-D4": 105.9, "the_D4_term_of_PBE0-D4": 162.8}, "in_rev-vdW-DF2": {"mean_bonds_Å": {"relaxed_crystal": {"Al–O": 1.875, "Al–C": 1.974}, "gas": {"Al–O": 1.877, "Al–C": 1.972}}, "crystal": {"density_g_per_cm3": 1.044, "short_contacts_between_molecules_Å": {"H···H": 2.12, "C···H": 2.7, "Si···H": 3.41}, "space_group": "P-1", "hall_symbol": "-P 1", "cell_Å_and_degrees": [9.723, 11.615, 17.037, 104.626, 94.304, 93.916], "fractional_sites": "Si 0.4947 0.8417 0.3294; Si 0.0198 0.5037 0.1770; Si 0.4813 0.3950 0.3201; Si 0.0901 0.7292 0.4662; Si 0.3870 0.7832 0.0373; Si 0.0035 0.9767 0.1780; Al 0.2742 0.6118 0.3076; Al 0.2112 0.7604 0.2066; O 0.3435 0.7576 0.2922; O 0.1333 0.6204 0.2287; C 0.6303 0.7722 0.2652; C 0.5370 0.8364 0.4373; C 0.4716 0.9983 0.3244; C 0.0906 0.4182 0.0825; C 0.8561 0.5647 0.1481; C 0.9909 0.4054 0.2472; C 0.6035 0.4989 0.4031; C 0.5869 0.2866 0.2533; C 0.3571 0.3085 0.3691; C 0.0359 0.6880 0.5604; C 0.1669 0.8899 0.4967; C 0.9278 0.7171 0.3958; C 0.4915 0.9264 0.0957; C 0.5136 0.6823 0.9824; C 0.2620 0.8199 0.9586; C 0.9059 0.8699 0.0854; C 0.8724 0.0658 0.2372; C 0.1268 0.0832 0.1438; C 0.3854 0.4808 0.2578; C 0.2171 0.6257 0.4178; C 0.2856 0.7032 0.1003; C 0.0999 0.8962 0.2442; H 0.6429 0.6827 0.2742; H 0.7317 0.8248 0.2825; H 0.6021 0.7618 0.1998; H 0.5510 0.7450 0.4420; H 0.4560 0.8718 0.4761; H 0.6352 0.8915 0.4622; H 0.4336 0.0041 0.2631; H 0.5714 0.0538 0.3413; H 0.3983 0.0389 0.3673; H 0.1055 0.4727 0.0390; H 0.0156 0.3413 0.0523; H 0.1900 0.3828 0.0946; H 0.8730 0.6227 0.1070; H 0.8122 0.6171 0.2021; H 0.7778 0.4913 0.1160; H 0.9434 0.4516 0.3019; H 0.9207 0.3259 0.2157; H 0.0877 0.3728 0.2676; H 0.5470 0.5527 0.4511; H 0.6671 0.5613 0.3785; H 0.6751 0.4495 0.4328; H 0.6593 0.3345 0.2229; H 0.5200 0.2207 0.2050; H 0.6487 0.2367 0.2881; H 0.2937 0.3681 0.4095; H 0.4139 0.2586 0.4061; H 0.2860 0.2429 0.3230; H 0.1248 0.6947 0.6061; H 0.9586 0.7456 0.5896; H 0.9886 0.5950 0.5445; H 0.1963 0.9207 0.4436; H 0.2599 0.9012 0.5402; H 0.0918 0.9491 0.5271; H 0.9494 0.7387 0.3384; H 0.8532 0.7778 0.4252; H 0.8766 0.6255 0.3804; H 0.4258 0.9960 0.1243; H 0.5514 0.9618 0.0531; H 0.5667 0.9135 0.1437; H 0.4606 0.5976 0.9438; H 0.5719 0.7257 0.9429; H 0.5898 0.6591 0.0261; H 0.1840 0.8776 0.9869; H 0.2059 0.7374 0.9191; H 0.3161 0.8656 0.9189; H 0.9752 0.8120 0.0486; H 0.8530 0.9185 0.0458; H 0.8257 0.8117 0.1028; H 0.9227 0.1333 0.2911; H 0.7987 0.0069 0.2588; H 0.8118 0.1123 0.1995; H 0.2017 0.0360 0.1048; H 0.1864 0.1471 0.1964; H 0.0698 0.1355 0.1085; H 0.3145 0.4136 0.2121; H 0.4598 0.5160 0.2214; H 0.1761 0.5341 0.4176; H 0.3137 0.6438 0.4596; H 0.3450 0.6287 0.1099; H 0.1936 0.6580 0.0584; H 0.0227 0.8631 0.2800; H 0.1683 0.9653 0.2901"}, "gas": {"Al2(CH2SiMe3)4(OSiMe3)2": {"search": "The learned potential OrbMol-v2 relaxed 40 shaken starts, with any groups turned, and no other isomer tried. DFT relaxed the shape that it has in the crystal's start, and the potential's lowest. The second ended lower, by 0.5 kJ/mol.", "ligand_atoms_at_bonding_distance": "Al has 2 C and 2 O (×2)", "dipole_D": 0.32, "structure_Å": "Si -0.547 2.408 1.585; Si 0.437 -2.033 -2.131; Si -1.685 2.698 -3.541; Si 3.488 1.620 -0.970; Si -3.037 -1.547 2.631; Si 1.364 -3.214 2.540; Al 0.157 1.041 -1.243; Al -0.212 -0.774 0.847; O -0.134 1.088 0.606; O 0.292 -0.809 -0.967; C -2.415 2.513 1.687; C 0.110 3.965 0.782; C 0.230 2.161 3.268; C -1.143 -3.038 -2.142; C 1.907 -3.125 -1.730; C 0.699 -1.204 -3.789; C -1.208 4.414 -2.913; C -3.461 2.792 -4.176; C -0.569 2.273 -5.002; C 4.795 2.764 -1.707; C 3.437 1.914 0.894; C 4.035 -0.163 -1.248; C -2.269 -0.634 4.099; C -4.813 -0.931 2.445; C -3.114 -3.378 3.083; C 0.282 -4.391 1.524; C 3.141 -3.840 2.426; C 0.810 -3.327 4.340; C -1.548 1.418 -2.179; C 1.828 1.928 -1.784; C -2.106 -1.304 1.014; C 1.273 -1.427 1.959; H -2.849 2.734 0.698; H -2.719 3.320 2.373; H -2.865 1.578 2.049; H 1.205 3.951 0.680; H -0.159 4.835 1.405; H -0.327 4.134 -0.215; H 1.329 2.154 3.197; H -0.088 1.222 3.744; H -0.059 2.986 3.939; H -1.261 -3.630 -1.222; H -1.132 -3.743 -2.990; H -2.030 -2.393 -2.249; H 1.767 -4.125 -2.172; H 2.042 -3.258 -0.646; H 2.841 -2.705 -2.131; H 1.596 -0.565 -3.787; H 0.847 -1.975 -4.563; H -0.160 -0.588 -4.095; H -0.150 4.462 -2.610; H -1.825 4.716 -2.051; H -1.359 5.168 -3.704; H -4.157 3.072 -3.368; H -3.792 1.819 -4.573; H -3.566 3.537 -4.982; H 0.491 2.215 -4.707; H -0.655 3.043 -5.787; H -0.845 1.308 -5.458; H 5.784 2.601 -1.247; H 4.899 2.602 -2.792; H 4.526 3.823 -1.555; H 2.681 1.279 1.382; H 3.215 2.964 1.143; H 4.415 1.672 1.342; H 3.366 -0.868 -0.731; H 5.054 -0.325 -0.861; H 4.041 -0.424 -2.320; H -1.204 -0.886 4.230; H -2.789 -0.914 5.030; H -2.348 0.460 4.000; H -5.336 -1.482 1.646; H -5.385 -1.067 3.377; H -4.848 0.139 2.184; H -2.123 -3.803 3.304; H -3.556 -3.970 2.264; H -3.743 -3.524 3.976; H -0.761 -4.044 1.461; H 0.269 -5.389 1.994; H 0.657 -4.522 0.498; H 3.517 -3.793 1.390; H 3.225 -4.886 2.764; H 3.814 -3.229 3.049; H -0.230 -2.991 4.479; H 1.450 -2.702 4.985; H 0.874 -4.364 4.709; H -1.910 0.455 -2.595; H -2.295 1.681 -1.403; H 1.962 1.734 -2.868; H 1.623 3.017 -1.723; H -2.656 -0.551 0.414; H -2.228 -2.252 0.454; H 2.197 -1.197 1.393; H 1.327 -0.795 2.867"}, "AlC11H31OSi3 (the monomer)": {"search": "The learned potential OrbMol-v2 relaxed 40 shaken starts, with its groups turned and its ligands swung about the metal. DFT relaxed the shape that it has in the crystal's start, and the potential's lowest. The second ended lower, by 3.8 kJ/mol.", "net_unpaired_electrons": 0, "ligand_atoms_at_bonding_distance": "Al has 2 C and 1 O", "dipole_D": 0.76, "structure_Å": "Si 2.701 0.410 0.885; Si -1.734 -2.267 1.236; Si -0.876 1.676 -2.316; Al -0.579 0.674 0.711; O 1.120 0.785 0.623; C 3.327 -0.593 -0.575; C 2.868 -0.592 2.466; C 3.675 2.007 1.034; C -2.330 -3.479 2.550; C -0.176 -2.965 0.431; C -3.075 -2.078 -0.076; C -2.137 2.273 -3.583; C 0.654 2.771 -2.382; C -0.378 -0.092 -2.759; C -1.358 -0.584 1.985; C -1.595 1.730 -0.578; H 2.778 -1.543 -0.671; H 4.397 -0.835 -0.465; H 3.205 -0.035 -1.518; H 2.488 -0.029 3.335; H 3.920 -0.851 2.670; H 2.299 -1.535 2.402; H 3.584 2.611 0.117; H 4.746 1.811 1.203; H 3.308 2.616 1.875; H -3.245 -3.112 3.043; H -1.567 -3.624 3.330; H -2.556 -4.465 2.112; H 0.644 -3.057 1.161; H 0.184 -2.328 -0.395; H -0.364 -3.967 0.013; H -4.001 -1.666 0.358; H -3.325 -3.050 -0.531; H -2.763 -1.403 -0.890; H -2.460 3.304 -3.365; H -1.720 2.261 -4.603; H -3.036 1.635 -3.581; H 1.138 2.724 -3.372; H 1.389 2.455 -1.625; H 0.399 3.825 -2.185; H 0.420 -0.465 -2.094; H 0.010 -0.143 -3.790; H -1.229 -0.790 -2.695; H -0.656 -0.721 2.828; H -2.298 -0.173 2.397; H -2.644 1.380 -0.579; H -1.619 2.789 -0.256"}}}, "run_times": ["r²SCAN single point on a molecule, to choose its spin, in VASP (94 atoms): 67 s on 32 vCPUs (AMD EPYC).", "rev-vdW-DF2 relaxation of a crystal and its cell in VASP (188 atoms): 1,765 s on 16 vCPUs (AMD EPYC).", "single points on a crystal, up to r²SCAN+rVV10, in VASP (188 atoms): 882 s on 16 vCPUs (Intel Xeon).", "single points on a crystal, up to PBE0, in VASP (188 atoms): 4,401 s on 16 vCPUs (Intel Xeon).", "rev-vdW-DF2 single point on a molecule in its crystal's shape, in VASP (94 atoms): 237 s on 32 vCPUs (AMD EPYC).", "a search of a molecule's shapes, with the learned potential OrbMol-v2, 3 runs (47 to 94 atoms): 131 to 265 s each on 8 vCPUs (Intel Xeon).", "rev-vdW-DF2 relaxation of a molecule in VASP, 2 runs (94 atoms): 744 to 1,174 s each on 32 vCPUs (AMD EPYC).", "single points on a molecule, up to r²SCAN+rVV10, in VASP (94 atoms): 516 s on 32 vCPUs (AMD EPYC).", "single points on a molecule, up to PBE0, in VASP (94 atoms): 464 s on 32 vCPUs (AMD EPYC).", "r²SCAN single point on a molecule, to choose its spin, in VASP (47 atoms): 74 s on 16 vCPUs (AMD EPYC).", "rev-vdW-DF2 relaxation of a molecule in VASP, 2 runs (47 atoms): 655 to 1,831 s each on 16 vCPUs (AMD EPYC, Intel Xeon).", "single points on a molecule, up to r²SCAN+rVV10, in VASP (47 atoms): 437 s on 16 vCPUs (AMD EPYC).", "single points on a molecule, up to PBE0, in VASP (47 atoms): 435 s on 16 vCPUs (AMD EPYC)."]}